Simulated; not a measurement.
{"formula": "GaSiSe", "space_group": "R-3m", "property": "large polarons", "method": {"name": "r²SCAN+rVV10, by Fröhlich's model and Feynman's solution of it, from the band masses, the Born charges and the vibrations at Γ, with the response to a field in r²SCAN", "program": "dft", "known_error": "In our tests on six simple semiconductors and halides, the electrons' coupling lay within 20% of the value that follows from measurements in five (listed by Devreese, arXiv:cond-mat/0004497) and was half of it in CuCl (whose measured phonon we took from memory), and holes, edges of d or f bands and compounds of Pb, Bi or Po weren't tested."}, "notes": ["Spin–orbit coupling is left out. Where an edge is made of the levels of Se, other than s levels, it can change that carrier's mass severalfold, and the other values change with the mass.", "Masses are in electron masses, at the polar phonons' energy from each band edge, and α is the Fröhlich coupling. The model leaves out short-range forces, which can trap a carrier whatever its α.", "Here k is in the reciprocal vectors of the cell that is given.", "The remaining notes are on the crystal's structure and ground state.", "The gap in r²SCAN+rVV10 is typically 20 to 30% too narrow, by our tests."], "caution": "Some of these results are doubtful; see the notes after them.", "values": {"electron_frohlich_coupling": 0.182, "electron_polaron_binding_meV": 5.2, "electron_polaron_mass_m_e": 0.15, "hole_frohlich_coupling": 0.331, "hole_polaron_binding_meV": 9.6, "hole_polaron_mass_m_e": 0.29, "mean_longitudinal_polar_phonon_meV": 29}, "structure": {"cell": {"a": 3.801, "c": 33.32}, "sites": [["Ga", "6c", 0, 0, 0.2503], ["Si", "6c", 0, 0, 0.1785], ["Se", "6c", 0, 0, 0.3825]], "relaxed_in": "r²SCAN+rVV10", "starting_structure": "a calculated one, made by putting other elements into a structure from the Materials Project or the Crystallography Open Database and relaxing it with the learned potential PET-OMat"}, "ground_state": {"method": "r²SCAN+rVV10", "program": "dft", "energy_above_hull_meV_per_atom": 4, "magnetic_order": "none"}, "notes_on_the_results": {"notes": ["ε∞ is 8.00 and ε₀ is 9.83, and 1/ε∞ − 1/ε₀, as a mean over directions, is 0.0222. The longitudinal polar modes that screen most lie at about 28 meV.", "Electrons, at the zone-boundary point k = (0, 0, 1.5): the conductivity mass is 0.14, and α uses ⟨√m⟩² = 0.14. Summed over the polar modes, α is 0.18, and with a mean phonon of 29 meV the length √(ħ/2mω) is 30.6 Å. The polaron is bound by 5.2 meV, and its mass is 0.15. Another valley at a point near k = (0, 0.44, 0.54), 0.08 eV further from the gap, is left out.", "Holes, at the zone-boundary point k = (0, 0, 1.5): the conductivity mass is 0.26, and α uses ⟨√m⟩² = 0.41. Summed over the polar modes, α is 0.33, and with a mean phonon of 29 meV the length √(ħ/2mω) is 18.1 Å. The polaron is bound by 9.6 meV, and its mass is 0.29. With the band's anisotropy, the coupling is taken to add to the polaron's mass as α = 0.48 would in a round band. By direction and band, the masses run from about 0.096 to 1.2 or more, so one mass stands for them only roughly.", "With so narrow a calculated gap, ε∞ and a light band's mass can be far off, and the polarons' values with them."]}, "run_times": {"this_property": ["r²SCAN+rVV10 finite-difference Γ-point phonons with their ground state (6 atoms, 169 k-points): 15 s on 16 vCPUs (AMD EPYC).", "r²SCAN DFPT permittivity and Born charges with their ground state (6 atoms, 169 k-points, 392-point k-mesh for the density and further k-points of its own for the field's response): 29 s on 16 vCPUs (AMD EPYC).", "r²SCAN+rVV10 single point with band energies, 4 runs (6 atoms, 100 k-points): from 8 s (bands at 11 k-points) to 16 s (bands at 56 k-points) on 4 vCPUs (Intel Xeon), summing to 45 s.", "Together these used 15 vCPU-minutes."]}}